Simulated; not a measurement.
{"series": "Wet etching of Si(CH₃)(OH)₂–OH, with 3 further water molecules", "what_changes": "the etchant", "about": "These values are gathered from the members' own records, and the series may have further members that aren't given here. A pair of members is compared in the methods that have both. The methods disagree on it if two put it in opposite orders, each by more than any stated margin, and it's otherwise too close to tell if one is within that margin. Signs are counted likewise. A percentage is null where the mean size is within the margin. Agreement between methods doesn't show that they're right.", "quantities": [{"quantity": "the free-energy barrier at 25 °C, in kJ/mol, as the largest rise from the separate reactants, their complex or an intermediate", "methods_and_checks": ["Each cluster is a free molecule, whose name gives the bond that breaks after a dash, or as atoms 1 and 2 of its SMILES, and one step's rate isn't a film's etch rate. The functionals' values are def2-TZVPD single points by PySCF 2.15.1, in SMD water unless another continuum is named, on B3LYP-D4's structures, which a learned potential proposed, and with B3LYP-D4's vibrations. Any CCSD(T) is Psi4 1.11's DLPNO, with MP2's correction to the basis limit and ωB97M-V's solvation. The separate reactants are the cluster alone, and the etchant with its waters, each at 1 mol/L but for water, which is pure. Every method's barrier is along the path whose top is the lowest found by ωB97M-V, though it may start from a minimum beside that path, and every method's highest free energy is on that same path, which needn't be the lowest by the other methods. These calculations missed their check against measurements. ωB97M-V's barriers are 13 kJ/mol (17%) off on average for molecules in water, and order 49 of 53 clearly different pairs rightly, but its differences are about as far off as the measured ones are large. Against films' etch rates it's 27 kJ/mol (30%) off for Si, Ge and their compounds, and 44 (54%) too low for metals' oxides. It orders only 24 of 35 clear pairs of films rightly, and wrongly makes nitride faster than silica in dilute HF, and Ge slower than Si in H₂O₂.", {"for": ["OH⁻", "H₃O⁺ (hydrolysis)", "water, helped by H₃PO₄"], "about": "Water's own path also runs in such a bath, so a barrier above water's doesn't mean that this etchant slows the step."}, {"for": ["H₃O⁺ (hydrolysis)"], "about": "H₃O⁺ has to stay beside the bond, and one of its own few waters attacks, so its barrier is probably higher than in a bath. "}, {"for": ["HF with H₃O⁺"], "about": "The etchant's parts start together, and the cost of bringing them together from a dilute bath is left out."}], "members": [{"member": "water", "note": "Associative.", "ωB97M-V": 115.6, "PBE0-D3(BJ)": 110.4, "r²SCAN-D4": 102.0, "LC-ωPBE-D3(BJ)": 116.1, "CCSD(T)": 122.4, "ωB97M-V in C-PCM": 120.3}, {"member": "OH⁻", "note": "Associative.", "ωB97M-V": 48.5, "PBE0-D3(BJ)": 54.5, "r²SCAN-D4": 50.9, "LC-ωPBE-D3(BJ)": 57.7, "CCSD(T)": 52.3, "ωB97M-V in C-PCM": 50.2}, {"member": "H₃O⁺ (hydrolysis)", "note": "Associative.", "PBE0-D3(BJ)": 80.5, "r²SCAN-D4": 75.1, "LC-ωPBE-D3(BJ)": 82.4, "CCSD(T)": 81.3, "ωB97M-V in C-PCM": 74.5}, {"member": "HF", "note": "Associative.", "ωB97M-V": 73.7, "PBE0-D3(BJ)": 74.7, "r²SCAN-D4": 66.8, "LC-ωPBE-D3(BJ)": 78.4, "CCSD(T)": 81.1, "ωB97M-V in C-PCM": 76.1}, {"member": "F⁻", "note": "Associative.", "PBE0-D3(BJ)": 84.5, "r²SCAN-D4": 75.9, "LC-ωPBE-D3(BJ)": 94.0, "CCSD(T)": 86.4, "ωB97M-V in C-PCM": 75.1}, {"member": "HF₂⁻", "note": "Associative.", "ωB97M-V": 73.3, "PBE0-D3(BJ)": 74.6, "r²SCAN-D4": 62.7, "LC-ωPBE-D3(BJ)": 80.7, "ωB97M-V in C-PCM": 71.2}, {"member": "HF with H₃O⁺", "note": "Associative. Its zero leaves out the coming together of HF and H₃O⁺ from a dilute bath, whose free energy is +21 kJ/mol by ωB97M-V at 1 mol/L, from three waters round each.", "ωB97M-V": 65.0, "PBE0-D3(BJ)": 66.8, "r²SCAN-D4": 59.3, "LC-ωPBE-D3(BJ)": 69.0, "CCSD(T)": 73.6, "ωB97M-V in C-PCM": 68.6}, {"member": "H₃PO₄", "note": "Associative.", "ωB97M-V": 75.0, "PBE0-D3(BJ)": 70.6, "r²SCAN-D4": 65.5, "LC-ωPBE-D3(BJ)": 74.9, "ωB97M-V in C-PCM": 71.3}, {"member": "water, helped by H₃PO₄", "note": "Associative.", "ωB97M-V": 83.2, "PBE0-D3(BJ)": 79.1, "r²SCAN-D4": 73.7, "LC-ωPBE-D3(BJ)": 81.3, "ωB97M-V in C-PCM": 89.7}]}, {"quantity": "the path's highest free energy above the separate reactants at 25 °C, in kJ/mol", "methods_and_checks": ["Each cluster is a free molecule, whose name gives the bond that breaks after a dash, or as atoms 1 and 2 of its SMILES, and one step's rate isn't a film's etch rate. The functionals' values are def2-TZVPD single points by PySCF 2.15.1, in SMD water unless another continuum is named, on B3LYP-D4's structures, which a learned potential proposed, and with B3LYP-D4's vibrations. Any CCSD(T) is Psi4 1.11's DLPNO, with MP2's correction to the basis limit and ωB97M-V's solvation. The separate reactants are the cluster alone, and the etchant with its waters, each at 1 mol/L but for water, which is pure. Every method's barrier is along the path whose top is the lowest found by ωB97M-V, though it may start from a minimum beside that path, and every method's highest free energy is on that same path, which needn't be the lowest by the other methods. These calculations missed their check against measurements. ωB97M-V's barriers are 13 kJ/mol (17%) off on average for molecules in water, and order 49 of 53 clearly different pairs rightly, but its differences are about as far off as the measured ones are large. Against films' etch rates it's 27 kJ/mol (30%) off for Si, Ge and their compounds, and 44 (54%) too low for metals' oxides. It orders only 24 of 35 clear pairs of films rightly, and wrongly makes nitride faster than silica in dilute HF, and Ge slower than Si in H₂O₂.", {"for": ["OH⁻", "H₃O⁺ (hydrolysis)", "water, helped by H₃PO₄"], "about": "Water's own path also runs in such a bath, so a barrier above water's doesn't mean that this etchant slows the step."}, {"for": ["H₃O⁺ (hydrolysis)"], "about": "H₃O⁺ has to stay beside the bond, and one of its own few waters attacks, so its barrier is probably higher than in a bath. "}, {"for": ["HF with H₃O⁺"], "about": "The etchant's parts start together, and the cost of bringing them together from a dilute bath is left out."}], "members": [{"member": "water", "ωB97M-V": 115.6, "PBE0-D3(BJ)": 110.4, "r²SCAN-D4": 102.0, "LC-ωPBE-D3(BJ)": 116.1, "CCSD(T)": 122.4, "ωB97M-V in C-PCM": 120.3}, {"member": "OH⁻", "ωB97M-V": 48.5, "PBE0-D3(BJ)": 54.5, "r²SCAN-D4": 46.0, "LC-ωPBE-D3(BJ)": 57.7, "CCSD(T)": 52.3, "ωB97M-V in C-PCM": 47.5}, {"member": "H₃O⁺ (hydrolysis)", "PBE0-D3(BJ)": 80.5, "r²SCAN-D4": 75.1, "LC-ωPBE-D3(BJ)": 82.4, "CCSD(T)": 81.3, "ωB97M-V in C-PCM": 74.5}, {"member": "HF", "ωB97M-V": 73.7, "PBE0-D3(BJ)": 74.7, "r²SCAN-D4": 66.8, "LC-ωPBE-D3(BJ)": 78.4, "CCSD(T)": 81.1, "ωB97M-V in C-PCM": 76.1}, {"member": "F⁻", "PBE0-D3(BJ)": 84.5, "r²SCAN-D4": 74.4, "LC-ωPBE-D3(BJ)": 94.0, "CCSD(T)": 86.4, "ωB97M-V in C-PCM": 75.1}, {"member": "HF₂⁻", "ωB97M-V": 73.3, "PBE0-D3(BJ)": 74.6, "r²SCAN-D4": 62.7, "LC-ωPBE-D3(BJ)": 80.7, "ωB97M-V in C-PCM": 71.2}, {"member": "HF with H₃O⁺", "ωB97M-V": 65.0, "PBE0-D3(BJ)": 66.8, "r²SCAN-D4": 59.3, "LC-ωPBE-D3(BJ)": 69.0, "CCSD(T)": 73.6, "ωB97M-V in C-PCM": 68.6}, {"member": "H₃PO₄", "ωB97M-V": 75.0, "PBE0-D3(BJ)": 70.6, "r²SCAN-D4": 65.5, "LC-ωPBE-D3(BJ)": 74.9, "ωB97M-V in C-PCM": 71.3}, {"member": "water, helped by H₃PO₄", "ωB97M-V": 83.2, "PBE0-D3(BJ)": 79.1, "r²SCAN-D4": 73.7, "LC-ωPBE-D3(BJ)": 81.3, "ωB97M-V in C-PCM": 89.7}]}, {"quantity": "the free energy of the whole reaction with the neutral reagent, between separate molecules with no explicit water at 25 °C, in kJ/mol", "methods_and_checks": ["Each cluster is a free molecule, whose name gives the bond that breaks after a dash, or as atoms 1 and 2 of its SMILES, and one step's rate isn't a film's etch rate. The functionals' values are def2-TZVPD single points by PySCF 2.15.1, in SMD water unless another continuum is named, on B3LYP-D4's structures, which a learned potential proposed, and with B3LYP-D4's vibrations. Any CCSD(T) is Psi4 1.11's DLPNO, with MP2's correction to the basis limit and ωB97M-V's solvation. The separate reactants are the cluster alone, and the etchant with its waters, each at 1 mol/L but for water, which is pure.", "Against eight measured equilibria, ωB97M-V's net reactions are 28 kJ/mol (109%) too favourable for the four in which HF replaces a borate's OH, and 6 (47%) off on average for the rest.", {"for": ["HF"], "about": "Against the NBS tables (Wagman et al., J. Phys. Chem. Ref. Data 11, Suppl. 2, 1982), ωB97M-V in SMD hydrates a lone HF 14 kJ/mol (43%) too weakly, and a water 4 kJ/mol (16%) too strongly, which by itself makes the side with HF too high."}], "members": [{"member": "HF", "ωB97M-V": -39.5, "PBE0-D3(BJ)": -37.8, "r²SCAN-D4": -40.9, "LC-ωPBE-D3(BJ)": -38.6, "CCSD(T)": -39.3, "ωB97M-V in C-PCM": -36.9}, {"member": "H₃PO₄", "ωB97M-V": 0.2, "PBE0-D3(BJ)": -0.5, "r²SCAN-D4": 1.5, "LC-ωPBE-D3(BJ)": -1.9, "CCSD(T)": -1.1, "ωB97M-V in C-PCM": -1.8}], "agreement": {"margin": 4.0, "all methods": {"on_each_member's_sign": {"agree": 1, "disagree": 0, "too_close_to_tell": 1}, "on_each_pair's_order": {"agree": 1, "disagree": 0}}, "PBE0-D3(BJ) against ωB97M-V": {"on_each_member's_sign": {"agree": 1, "disagree": 0, "too_close_to_tell": 1}, "on_each_pair's_order": {"agree": 1, "disagree": 0}, "mean_difference": 0.5, "mean_absolute_difference_as_percent_of_the_mean_size": 6.0, "mean_absolute_difference_in_changes_between_members_as_percent_of_their_mean_size": 6.0}, "r²SCAN-D4 against ωB97M-V": {"on_each_member's_sign": {"agree": 1, "disagree": 0, "too_close_to_tell": 1}, "on_each_pair's_order": {"agree": 1, "disagree": 0}, "mean_difference": -0.05, "mean_absolute_difference_as_percent_of_the_mean_size": 6.8, "mean_absolute_difference_in_changes_between_members_as_percent_of_their_mean_size": 6.8}, "LC-ωPBE-D3(BJ) against ωB97M-V": {"on_each_member's_sign": {"agree": 1, "disagree": 0, "too_close_to_tell": 1}, "on_each_pair's_order": {"agree": 1, "disagree": 0}, "mean_difference": -0.6, "mean_absolute_difference_as_percent_of_the_mean_size": 7.6, "mean_absolute_difference_in_changes_between_members_as_percent_of_their_mean_size": 7.6}, "CCSD(T) against ωB97M-V": {"on_each_member's_sign": {"agree": 1, "disagree": 0, "too_close_to_tell": 1}, "on_each_pair's_order": {"agree": 1, "disagree": 0}, "mean_difference": -0.55, "mean_absolute_difference_as_percent_of_the_mean_size": 3.8, "mean_absolute_difference_in_changes_between_members_as_percent_of_their_mean_size": 3.8}, "ωB97M-V in C-PCM against ωB97M-V": {"on_each_member's_sign": {"agree": 1, "disagree": 0, "too_close_to_tell": 1}, "on_each_pair's_order": {"agree": 1, "disagree": 0}, "mean_difference": 0.3, "mean_absolute_difference_as_percent_of_the_mean_size": 11.6, "mean_absolute_difference_in_changes_between_members_as_percent_of_their_mean_size": 11.6}}}]}